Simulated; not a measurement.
{"formula": "BaCa2WN4", "space_group": "Pmn2_1", "property": "Raman spectrum", "method": {"name": "harmonic modes at Γ, from force constants, Born charges and Raman tensors by perturbation theory in r²SCAN, with Placzek's formula for a powder's areas at 532 nm and 300 K, off resonance", "program": "The DFT code, with our own scripts for the modes, their symmetries and their areas", "known_error": "In our tests on 40 insulators, half of 110 measured Raman lines were met within 1.4%, and nine in ten within 7%; the line of largest area was the one that is measured strongest in 8 of 10 crystals (whose spectra we took from memory), and no efficiency was set against a measured one."}, "notes": ["Strongest means of largest area. Widths aren't calculated, and a narrow line may stand taller.", "Only a few kinds of bond are examined in naming a mode's motion, so it may also stretch others.", "Polar modes are given at their transverse frequencies, with only the Raman area that is scattered within about 15 cm⁻¹ of those. Their longitudinal and oblique waves scatter at other frequencies, and are left out of the lines, the total and the shares.", "Stability away from Γ wasn't calculated.", "The values leave out spin–orbit coupling.", "The remaining notes are on the crystal's structure and ground state.", "The gap in r²SCAN is typically 20 to 30% too narrow, by our tests."], "caution": "Some of these results are doubtful; see the notes after them.", "structure": {"cell": {"a": 7.958, "b": 6.322, "c": 5.859}, "sites": [["Ba", "2a", 0, 0.1558, 0], ["Ca", "4b", 0.2452, 0.3281, 0.4891], ["W", "2a", 0, 0.8058, 0.4744], ["N", "2a", 0, 0.102, 0.5149], ["N", "2a", 0, 0.766, 0.1588], ["N", "4b", 0.195, 0.6808, 0.5943]], "relaxed_in": "r²SCAN", "starting_structure": "a calculated one from the Alexandria database"}, "values": {"lines_allowed_by_symmetry": 45, "strongest_line_cm-1": 431, "strongest_line_percent_of_area": 12, "strongest_line_efficiency_1e-9_per_cm_per_sr": 110, "total_efficiency_1e-9_per_cm_per_sr": 930, "lines": [{"frequency_cm-1": 59, "symmetry": "A2", "area_percent_of_strongest": 10, "kinetic_energy_and_motion": "Ba 64%, W 20%"}, {"frequency_cm-1": 76, "symmetry": "A1", "area_percent_of_strongest": 30, "kinetic_energy_and_motion": "Ba 84%"}, {"frequency_cm-1": 89, "symmetry": "B2", "area_percent_of_strongest": 5, "kinetic_energy_and_motion": "Ba 92%"}, {"frequency_cm-1": 102, "symmetry": "B2", "area_percent_of_strongest": 10, "kinetic_energy_and_motion": "W 63%, Ba 17%; shifts WN₄ groups"}, {"frequency_cm-1": 106, "symmetry": "A2", "area_percent_of_strongest": 4, "kinetic_energy_and_motion": "Ca 70%, N 29%"}, {"frequency_cm-1": 108, "symmetry": "A1", "area_percent_of_strongest": 19, "kinetic_energy_and_motion": "W 57%, Ba 28%; shifts WN₄ groups"}, {"frequency_cm-1": 116, "symmetry": "B1", "area_percent_of_strongest": 4, "kinetic_energy_and_motion": "Ba 61%"}, {"frequency_cm-1": 124, "symmetry": "A1", "area_percent_of_strongest": 29, "kinetic_energy_and_motion": "W 41%, Ba 41%"}, {"frequency_cm-1": 128, "symmetry": "B2", "area_percent_of_strongest": 18, "kinetic_energy_and_motion": "Ba 53%, W 32%"}, {"frequency_cm-1": 141, "symmetry": "A2", "area_percent_of_strongest": 62, "kinetic_energy_and_motion": "W 55%, Ba 28%; shifts WN₄ groups"}, {"frequency_cm-1": 181, "symmetry": "A2", "area_percent_of_strongest": 3, "kinetic_energy_and_motion": "Ca 90%"}, {"frequency_cm-1": 184, "symmetry": "B1", "area_percent_of_strongest": 1, "kinetic_energy_and_motion": "Ca 62%, N 24%"}, {"frequency_cm-1": 191, "symmetry": "B1", "area_percent_of_strongest": 7, "kinetic_energy_and_motion": "Ca 62%, W 19%, N 19%"}, {"frequency_cm-1": 196, "symmetry": "B2", "area_percent_of_strongest": 8, "kinetic_energy_and_motion": "N 51%, Ca 38%"}, {"frequency_cm-1": 202, "symmetry": "A1", "area_percent_of_strongest": 20, "kinetic_energy_and_motion": "Ca 61%, N 21%"}, {"frequency_cm-1": 216, "symmetry": "A1", "area_percent_of_strongest": 13, "kinetic_energy_and_motion": "Ca 54%, N 24%"}, {"frequency_cm-1": 229, "symmetry": "A2", "area_percent_of_strongest": 8, "kinetic_energy_and_motion": "Ca 93%"}, {"frequency_cm-1": 233, "symmetry": "B1", "area_percent_of_strongest": 5, "kinetic_energy_and_motion": "Ca 96%"}, {"frequency_cm-1": 247, "symmetry": "B2", "area_percent_of_strongest": 2, "kinetic_energy_and_motion": "Ca 77%"}, {"frequency_cm-1": 250, "symmetry": "A1", "area_percent_of_strongest": 2, "kinetic_energy_and_motion": "Ca 94%"}, {"frequency_cm-1": 268, "symmetry": "B2", "area_percent_of_strongest": "<1", "kinetic_energy_and_motion": "Ca 65%, N 32%"}, {"frequency_cm-1": 276, "symmetry": "B2", "area_percent_of_strongest": "<1", "kinetic_energy_and_motion": "Ca 80%"}, {"frequency_cm-1": 276, "symmetry": "A2", "area_percent_of_strongest": 19, "kinetic_energy_and_motion": "N 86%; turns WN₄ groups"}, {"frequency_cm-1": 281, "symmetry": "A1", "area_percent_of_strongest": 37, "kinetic_energy_and_motion": "N 52%, Ca 44%"}, {"frequency_cm-1": 288, "symmetry": "B1", "area_percent_of_strongest": 6, "kinetic_energy_and_motion": "N 62%, Ca 31%; turns WN₄ groups"}, {"frequency_cm-1": 338, "symmetry": "A2", "area_percent_of_strongest": 2, "kinetic_energy_and_motion": "N 69%, Ca 30%; turns WN₄ groups"}, {"frequency_cm-1": 372, "symmetry": "A1", "area_percent_of_strongest": 63, "kinetic_energy_and_motion": "N 88%; bends WN₄ groups"}, {"frequency_cm-1": 377, "symmetry": "B1", "area_percent_of_strongest": 28, "kinetic_energy_and_motion": "N 98%; turns WN₄ groups"}, {"frequency_cm-1": 377, "symmetry": "B2", "area_percent_of_strongest": 51, "kinetic_energy_and_motion": "N 90%; bends WN₄ groups"}, {"frequency_cm-1": 398, "symmetry": "A1", "area_percent_of_strongest": 36, "kinetic_energy_and_motion": "N 94%; bends WN₄ groups"}, {"frequency_cm-1": 424, "symmetry": "B1", "area_percent_of_strongest": 27, "kinetic_energy_and_motion": "N 89%; bends WN₄ groups"}, {"frequency_cm-1": 425, "symmetry": "B2", "area_percent_of_strongest": 26, "kinetic_energy_and_motion": "N 96%; bends WN₄ groups"}, {"frequency_cm-1": 431, "symmetry": "A2", "area_percent_of_strongest": 100, "kinetic_energy_and_motion": "N 94%; bends WN₄ groups"}, {"frequency_cm-1": 435, "symmetry": "A1", "area_percent_of_strongest": 7, "kinetic_energy_and_motion": "N 94%; bends WN₄ groups"}, {"frequency_cm-1": 447, "symmetry": "B2", "area_percent_of_strongest": 8, "kinetic_energy_and_motion": "N 90%; bends WN₄ groups"}, {"frequency_cm-1": 477, "symmetry": "B1", "area_percent_of_strongest": 50, "kinetic_energy_and_motion": "N 93%; bends WN₄ groups"}, {"frequency_cm-1": 483, "symmetry": "A2", "area_percent_of_strongest": 29, "kinetic_energy_and_motion": "N 93%; bends WN₄ groups"}, {"frequency_cm-1": 684, "symmetry": "A1", "area_percent_of_strongest": 7, "kinetic_energy_and_motion": "N 91%; stretches W–N antisymmetrically"}, {"frequency_cm-1": 689, "symmetry": "B1", "area_percent_of_strongest": 1, "kinetic_energy_and_motion": "N 91%; stretches W–N antisymmetrically"}, {"frequency_cm-1": 700, "symmetry": "A1", "area_percent_of_strongest": 3, "kinetic_energy_and_motion": "N 91%; stretches W–N antisymmetrically"}, {"frequency_cm-1": 718, "symmetry": "B2", "area_percent_of_strongest": 4, "kinetic_energy_and_motion": "N 92%; stretches W–N antisymmetrically"}, {"frequency_cm-1": 740, "symmetry": "B2", "area_percent_of_strongest": "<1", "kinetic_energy_and_motion": "N 92%; stretches W–N antisymmetrically"}, {"frequency_cm-1": 744, "symmetry": "A2", "area_percent_of_strongest": 7, "kinetic_energy_and_motion": "N 91%; stretches W–N antisymmetrically"}, {"frequency_cm-1": 893, "symmetry": "A1", "area_percent_of_strongest": 72, "kinetic_energy_and_motion": "N 100%; stretches W–N symmetrically"}, {"frequency_cm-1": 897, "symmetry": "B2", "area_percent_of_strongest": "<1", "kinetic_energy_and_motion": "N 99%; stretches W–N symmetrically"}], "optical_modes_by_where_symmetry_allows_them": {"Raman": "10A2", "Raman and infrared": "13A1 + 9B1 + 13B2"}, "mean_electronic_permittivity": 4.83}, "ground_state": {"method": "r²SCAN", "program": "dft", "energy_above_hull_meV_per_atom": 44, "magnetic_order": "none"}, "notes_on_the_results": {"notes": ["The line at 893 cm⁻¹ is 72% as strong as the strongest, so the calculation's error could make them change places.", "In the vibration at 431 cm⁻¹, with the largest move of an atom taken as 0.1 Å, the first-order changes of length include −0.09 to +0.09 Å for Ca–N (2.34 to 2.42 Å long, and changing most at 2.42) and −0.02 to +0.02 Å for Ba–N (2.63 to 3.04 Å long, and changing most at 2.70).", "For the three strongest lines, the sites with at least 15% of the kinetic energy are: N1 (52%) and N3 (42%) in the A2 line at 431 cm⁻¹; N3 (51%), N2 (28%) and N1 (21%) in the A1 line at 893 cm⁻¹; N2 (50%) and N1 (30%) in the A1 line at 372 cm⁻¹. An element's sites are numbered in the structure's order.", "With a least direct gap of only 3.01 eV in r²SCAN, the Raman strengths are rough, and in our test a gap of 1.2 eV gave ZnO the wrong strongest line. They grow fast as a gap narrows, so any error in the gap shows in them, and a laser of 2.33 eV that is near the real gap, or above it, gives other strengths, by resonance.", "The remaining notes are on the crystal's structure and ground state.", "The crystal lies 44 meV per atom above another structure of this formula, one from the Materials Project in space group Pbca."]}, "run_times": {"this_property": ["r²SCAN DFPT Γ-point phonons, permittivity and Born charges with their ground state (16 atoms, 36 k-points, further k-points of its own for the field's response): 69 s on 16 vCPUs (Intel Xeon).", "r²SCAN DFPT Raman tensors and χ⁽²⁾ with their ground state (16 atoms, 18 k-points, 48-point k-mesh for the density and further k-points of its own for the field's response): 2.8 min on 16 vCPUs (Intel Xeon).", "Together these used 63 vCPU-minutes."]}}